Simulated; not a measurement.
{"formula": "Cs2Rb3AuP2", "space_group": "P6_3/mmc", "property": "spin–orbit splittings at the band edges", "method": {"name": "r²SCAN with spin–orbit coupling", "program": "dft", "known_error": "In our tests on 11 semiconductors with no atom heavier than tellurium, r²SCAN's split-off energies were typically 5% under the measured ones (in Carrier and Wei, arXiv:cond-mat/0403409), while its gaps are usually too narrow, and its spin splittings have had only one test against measurement (Sakano et al., arXiv:1205.3005)."}, "notes": ["The bands, and so the gap, were made self-consistent with spin–orbit coupling, with no atom moved.", "The crystal has an inversion, which with time reversal keeps every level twofold, so no band's spins are split."], "caution": "The crystal's structure or ground state is in some doubt; see the notes after the results.", "structure": {"cell": {"a": 5.886, "c": 19.767}, "sites": [["Cs", "4f", "1/3", "2/3", 0.049], ["Rb", "2c", "1/3", "2/3", 0.25], ["Rb", "4e", 0, 0, 0.1527], ["Au", "2d", "1/3", "2/3", 0.75], ["P", "4f", "1/3", "2/3", 0.6292]], "relaxed_in": "r²SCAN+rVV10", "starting_structure": "a calculated one, made by putting other elements into a structure from the Materials Project or the Crystallography Open Database and relaxing it with the learned potential PET-OMat"}, "values": {"r²SCAN_gap_without_the_coupling_eV": 0.52, "r²SCAN_gap_with_the_coupling_eV": 0.52, "valence_top_at": "M", "conduction_bottom_at": "Γ", "valence_spin_splitting_meV": 0, "valence_spin_splitting_coefficient_α_eV_Å": 0, "conduction_spin_splitting_meV": 0, "conduction_spin_splitting_coefficient_α_eV_Å": 0}, "ground_state": {"method": "r²SCAN+rVV10", "program": "dft", "energy_above_hull_meV_per_atom": 1, "magnetic_order": "none"}, "notes_on_the_results": {"notes": ["Without the coupling, neither edge is a threefold level that lies clear of the other bands, so no split-off energy is given.", "The remaining notes are on the crystal's structure and ground state.", "In r²SCAN+rVV10, a gap as narrow as this crystal's is often half the real one, or less."]}, "run_times": {"this_property": ["r²SCAN single point, 2 runs (16 atoms): 24 s (32 k-points) and 38 s (98 k-points) on 4 vCPUs (Intel Xeon).", "r²SCAN single point with band energies, 2 runs (16 atoms, 54 k-points): 5 s (bands at 18 k-points) and 24 s (bands at 45 k-points) on 16 vCPUs.", "r²SCAN single point with band energies (16 atoms, 54 k-points, bands at 10 k-points): 45 s on 4 vCPUs (Intel Xeon).", "r²SCAN+SOC single point with band energies (16 atoms, 50 k-points, with a search for the band edges over many further k-points): 34 s on 16 vCPUs (Intel Xeon).", "Together these used 24 vCPU-minutes."]}}